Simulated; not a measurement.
{"formula": "RbK3Br4", "space_group": "Cmmm", "property": "band gap", "method": {"name": "HSE06, without phonons or spin–orbit coupling, but for the values that name the coupling", "program": "dft"}, "notes": ["The change that spin–orbit coupling makes to the gap is from HSE06 made self-consistent with it."], "values": {"band_gap_eV": 5.62, "gap_type": "direct", "valence_top_at": "Γ", "conduction_bottom_at": "Γ", "least_direct_gap_eV": 5.62, "band_gap_with_spin_orbit_eV": 5.45, "least_direct_gap_with_spin_orbit_eV": 5.45}, "structure": {"cell": {"a": 9.369, "b": 13.241, "c": 4.678}, "sites": [["Rb", "2a", 0, 0, 0], ["K", "2b", 0.5, 0, 0], ["K", "4f", 0.25, 0.25, 0.5], ["Br", "4h", 0.2587, 0, 0.5], ["Br", "4i", 0, 0.2543, 0]], "relaxed_in": "r²SCAN+rVV10", "starting_structure": "a calculated one from the Alexandria database"}, "ground_state": {"method": "r²SCAN+rVV10", "program": "dft", "energy_above_hull_meV_per_atom": 4, "band_gap_eV": 4.98, "magnetic_order": "none"}, "notes_on_the_results": {"on_the_method": {"known_error": "In our tests on ten ionic halides to which it gave 4 to 6 eV, HSE06 was 1.1 to 2.6 eV narrower than the measured band gap."}}, "run_times": {"this_property": ["HSE06 single point (8 atoms, 16 k-points): 8 s on 16 vCPUs (Intel Xeon).", "r²SCAN+SOC single point with band energies (8 atoms, 24 k-points, with a search for the band edges over many further k-points): 6 s on 16 vCPUs (Intel Xeon).", "HSE06+SOC single point (8 atoms, 16 k-points): 32 s on 16 vCPUs (Intel Xeon).", "r²SCAN single point, 2 runs (8 atoms): 9 s (32 k-points) and 14 s (128 k-points) on 4 vCPUs (Intel Xeon).", "r²SCAN single point with band energies, 2 runs (8 atoms, 32 k-points): 12 s (bands at 5 k-points) and 23 s (bands at 79 k-points) on 4 vCPUs (Intel Xeon).", "Together these used 16 vCPU-minutes."]}}